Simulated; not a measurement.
{"formula": "Hf2ZrTaFe8", "space_group": "P3m1", "property": "magnetocrystalline anisotropy and orbital moments", "method": {"name": "r²SCAN with spin–orbit coupling, in the projected form, by second variation, summed by tetrahedra, without the spins' canting", "program": "dft", "known_error": "On 20 ferromagnetic metals in our tests, given their measured structures and orders, it had the measured easy direction for 16 and the anisotropy constant within a factor of two for 10, but another order can reverse its sign. r²SCAN has no unique form for spins that can tilt. On 60 random magnets with small cells, in the DFT code but with smearing, older PAW data and coarser k-meshes, the spin–orbit part in its multicollinear form, which we trust less, differed from the projected form's by a median of 21%, and had the other sign for 6."}, "notes": ["The anisotropy is for 0 K, and includes the dipolar energy. We haven't tested the orbital moments against measurements.", "An element's sites are numbered as they come in the structure.", "The remaining notes are on the crystal's structure and ground state.", "r²SCAN puts the magnetic metals Cr, Fe and Co too low in energy beside many of their compounds, so one that has been made can seem unstable, most of all where that element is among its competing phases.", "The magnetic orders were compared without spin–orbit coupling, which is strong on Ta, and can change which is lowest.", "r²SCAN can give a metal moments that are too large, or that the real one lacks, and can choose the wrong order."], "caution": "Some of these results are doubtful; see the notes after them.", "structure": {"cell": {"a": 4.963, "c": 8.095}, "sites": [["Hf", "1a", 0, 0, 0], ["Hf", "1b", "1/3", "2/3", 0.1251], ["Zr", "1a", 0, 0, 0.6195], ["Ta", "1b", "1/3", "2/3", 0.4994], ["Fe", "1c", "2/3", "1/3", 0.0601], ["Fe", "1c", "2/3", "1/3", 0.5596], ["Fe", "3d", 0.4987, 0.5013, 0.809], ["Fe", "3d", 0.8343, 0.1657, 0.3116]], "relaxed_in": "r²SCAN", "starting_structure": "a calculated one, made by putting other elements into a structure from the Materials Project or the Crystallography Open Database and relaxing it with the learned potential PET-OMat"}, "values": {"anisotropy_constant_MJ_per_m3": 0.11, "anisotropy_energy_meV_per_magnetic_atom": 0.015, "easy_axis": "c", "direction_is_clear_of_the_k_point_error": false, "spin_magnetisation_T": 1.03, "orbital_moments_μB": {"spins along c": {"Hf1": -0.051, "Hf2": -0.036, "Zr": -0.052, "Ta": 0.017, "Fe1": 0.059, "Fe2": 0.059, "Fe3": 0.041, "Fe4": 0.049}, "spins along a": {"Hf1": -0.035, "Hf2": -0.044, "Zr": -0.032, "Ta": 0.0, "Fe1": 0.044, "Fe2": 0.047, "Fe3": 0.051, "Fe4": 0.053}}}, "ground_state": {"method": "r²SCAN", "program": "dft", "energy_above_hull_meV_per_atom": 19, "magnetic_order": "ferrimagnetic"}, "notes_on_the_results": {"notes": ["Spin–orbit coupling is added to the collinear state by second variation. In r²SCAN the spin moments within atomic spheres are Hf1 −0.57, Hf2 −0.53, Zr −0.56, Ta −0.71, Fe1 2.58, Fe2 2.61, Fe3 2.51, Fe4 2.50 μB. The magnetic atoms are taken to be those of Fe1, Fe2, Fe3 and Fe4.", "The easy axis comes out as c. Spins at right angles to it, along a, cost 0.0154 meV per magnetic atom more, so K = 0.115 MJ/m³, to within about 0.110 from the k-points and how they are summed. K is too near its error, so which direction is easier isn't settled.", "In meV per magnetic atom, the energy along a less that along c is made of +0.043 from spin–orbit coupling in second variation with smearing, −0.030 from removing the smearing and +0.003 from the dipolar fields between the atoms (without a sample's shape). Half the change in each element's spin–orbit energy is Hf −0.017, Zr −0.051, Ta +0.161, Fe −0.058. That splits what two elements cause together equally between them, and would add up to the first part if second order were exact. The shares leave out what removing the smearing adds, so they are at best a rough guide to which element causes the anisotropy.", "Orbital moments are means over a site's atoms, projected on orthogonalised (Löwdin) atomic orbitals, in second variation, and positive where parallel to the atom's spin.", "The anisotropy field 2|K|/M would be 0.279 T and the hardness 0.37, but no field, magnetic hardness or energy product is given as a value, since K's sign isn't settled.", "The elements' parts nearly cancel, so second variation may be far off a self-consistent result.", "The dipolar part is summed over the spin density of the run without spin–orbit coupling. It leaves out each atom's field on itself, taking an atom to be all the points that lie nearest to it. With touching spheres as the atoms, it would be +0.0028 meV per magnetic atom, in place of +0.0026.", "In its projected form, r²SCAN sees the spin density only along the direction that is being tested, so a tilt of the spins away from that direction has no exchange field. Symmetry lets the spins cant when they lie along some of these directions. The projected form leaves out the energy of that canting, which can exceed the whole anisotropy, and reverse its sign.", "The finest k-mesh has 7,776 points. The directions' energies are summed on it by tetrahedra, which have no smearing but converge more slowly with the k-mesh. The density, the spin and orbital moments and the elements' shares have a Gaussian smearing of 0.1 eV. The PAW data and the cutoff, of 561 eV, are the defaults of the DFT code."]}, "run_times": {"this_property": ["r²SCAN single point (12 atoms, 288 k-points, spin-polarised): 56 s on 8 vCPUs (Intel Xeon).", "NumPy and SciPy, dipolar sum over the spin density: 6 s on 8 vCPUs (Intel Xeon).", "r²SCAN single point with force-theorem magnetic anisotropy, continued from the converged state, 2 runs (12 atoms, 288 k-points, spin-polarised): 7.8 min (2,304-point k-mesh for the non-self-consistent bands) and 19 min (7,776-point k-mesh for the non-self-consistent bands) on 8 vCPUs (Intel Xeon).", "Together these used 3.6 vCPU-hours."]}}